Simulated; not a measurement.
{"formula": "Ag2GeSiTe4", "space_group": "Fmm2", "property": "piezoelectric response", "method": {"name": "r²SCAN+rVV10, from the Berry phases and stresses of strained cells, the Born charges and the vibrations at Γ, at 0 K, with the response to a field in r²SCAN", "program": "dft", "known_error": "In our tests of r²SCAN on three crystals like wurtzite, d₃₃ was 2 to 20% from the measured one, and a soft crystal's coefficients, or those whose electrons' and atoms' parts largely cancel, can be much further off."}, "notes": ["The coefficients are the independent ones of one domain, in Voigt's notation, with x along a and y in the plane of a and b. e is for a held strain, and d for a free crystal. Both change sign in the inverted crystal.", "The values leave out spin–orbit coupling.", "The remaining notes are on the crystal's structure and ground state.", "The ground state's two gaps alone don't show whether spin–orbit coupling has inverted the bands.", "r²SCAN+rVV10 puts Cu's and Ag's filled d levels too high, so such a compound's gap is typically 0.6 to 1.1 eV too narrow, and can close."], "caution": "Some of these results are doubtful; see the notes after them.", "structure": {"cell": {"a": 8.201, "b": 9.843, "c": 11.857}, "sites": [["Ag", "8b", 0.25, 0.25, 0], ["Ge", "4a", 0, 0, 0.2319], ["Si", "4a", 0, 0, 0.7604], ["Te", "8c", 0, 0.2222, 0.6589], ["Te", "8d", 0.2497, 0, 0.8922]], "relaxed_in": "r²SCAN+rVV10", "starting_structure": "a calculated one from the Alexandria database"}, "values": {"largest_longitudinal_e_C_per_m2": null, "largest_longitudinal_d_pC_per_N": null, "largest_shear_d_pC_per_N": null, "size_of_hydrostatic_d_pC_per_N": null, "largest_longitudinal_g_mV_m_per_N": null, "largest_thickness_coupling_k2_percent": null, "largest_shear_thickness_coupling_k2_percent": null, "largest_clamped_film_e31f_C_per_m2": null, "largest_harvesting_figure_GPa": null, "e_C_per_m2": null, "d_pC_per_N": null}, "ground_state": {"method": "r²SCAN+rVV10", "program": "dft", "energy_above_hull_meV_per_atom": 72, "magnetic_order": "none"}, "notes_on_the_results": {"notes": ["The numbers that follow are only as calculated, and are too unsure to count as results. In r²SCAN+rVV10 the least direct gap is only 0.22 eV, under our limit of 0.3 eV, below which the response to a field may not be converged.", "Piezoelectric stress coefficients, with x along a and y in the plane of a and b: e₁₅ = −0.02, e₂₄ = 0.62, e₃₁ = 0.02, e₃₂ = 0.16 and e₃₃ = −0.02 C/m². Strain coefficients, for a free crystal, as calculated but too unsure to count: d₁₅ = −0.9, d₂₄ = 57.3, d₃₁ = 0.7, d₃₂ = 1.9 and d₃₃ = −2.5 pC/N.", "Elastic constants, with the atoms free and no field: C₁₁ = 57.2, C₁₂ = 24.3, C₁₃ = 26.7, C₂₂ = 119, C₂₃ = 36.4, C₃₃ = 43.7, C₄₄ = 10.8, C₅₅ = 17.1 and C₆₆ = 9.8 GPa.", "The longitudinal e is largest in size along (x, y, z) = (0.00, 0.82, 0.57), at +0.54 C/m². Of that, +0.73 comes from the electrons with the atoms held, and −0.19 from the atoms' shifts, to which the vibration at 356 cm⁻¹ (90% Si, by kinetic energy) gives −0.17.", "A plate's most nearly longitudinal thickness vibration has a coupling k² of up to 1.5%, with the plate's normal along (x, y, z) = (0.00, 0.61, 0.79). Along it, the static permittivity with the cell held is 21.0, and the stiffness against stretching is 61 GPa. A shear thickness vibration's k² is up to 9.3%, with the normal along b. Its motion is along (x, y, z) = (0.00, 0.00, 1.00), with an e of 0.62 C/m² in size and a stiffness at zero field of 10.8 GPa. The static permittivity along that normal is 39.4.", "In a film that its substrate holds in the plane, the transverse coefficient e₃₁,f, which is the charge on its faces for a stretch in the plane, is up to 0.72 C/m² in size, with the film's normal along (x, y, z) = (0.00, 0.79, 0.62). With that normal, e₃₁,f is −0.72 C/m² for a stretch along (x, y, z) = (0.00, −0.62, 0.79), against −0.25 for one across that. Of the −0.72, −0.96 comes from the electrons with the atoms held, and +0.24 from the atoms' shifts, to which the vibration at 356 cm⁻¹ (90% Si, by kinetic energy) gives +0.26. The harvesting figure e₃₁,f²/ε is up to 2.2 GPa, with the normal along (x, y, z) = (0.00, 0.68, 0.73), where e₃₁,f is 0.69 C/m² in size and the film's relative permittivity is 24.0.", "In size, the largest longitudinal d is 22.4 pC/N, along (x, y, z) = (0.00, 0.82, 0.57). The largest voltage coefficient g of a plate with electrodes on its faces, which is d over the free crystal's permittivity, both along its normal, is 84.7 mV m/N, along (x, y, z) = (0.00, 0.70, 0.72). The largest shear coefficient of any cut is 57.3 pC/N in size, with the field along b, and the shear in a plane that contains the field. The hydrostatic coefficient, which is the polarisation that an equal pressure on all sides gives, is 0.2 pC/N in size. For a field along the polar axis, in whichever sense gives the larger result, the least of the three principal strain coefficients is −1.9 pC/N.", "A run warned that its k-mesh is coarse for the Berry phase, since the states at two neighbouring points overlap by only 0.66. So e and the figures that follow from it may be off, by an amount that we haven't tested."]}, "run_times": {"this_property": ["r²SCAN+rVV10 finite-difference Γ-point phonons with their ground state (8 atoms, 192 k-points): 2.9 min on 16 vCPUs (Intel Xeon).", "r²SCAN DFPT permittivity and Born charges with their ground state (8 atoms, 192 k-points, 864-point k-mesh for the density and further k-points of its own for the field's response): 12 min on 16 vCPUs (Intel Xeon).", "r²SCAN+rVV10 single point with Berry-phase polarisation (8 atoms, 7×7×7 k-mesh): 40 s on 4 vCPUs (Intel Xeon).", "r²SCAN+rVV10 single point with Berry-phase polarisation, 6 runs (8 atoms, 7×7×7 k-mesh): 11 to 31 s each on 16 vCPUs, summing to 2.1 min.", "Together these used 4.7 vCPU-hours."]}}